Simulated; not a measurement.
{"formula": "MnTeO2", "space_group": "R-3m", "property": "relaxed structure and formation energy", "method": {"name": "r²SCAN+U (U = 1.7 eV on Mn)", "program": "dft", "known_error": "On oxides and halides with a U in our tests, it missed measured formation enthalpies by 0.03 eV per atom and volumes by 1% on average. Its competing phases and elements may have used any of our builds. Put on one zero, their energies agreed within 0.13 meV per atom in nine of ten, but about one magnetic run in fifty ended in another state."}, "notes": ["A learned potential took the relaxation's first steps, and DFT finished it. No distortion of lower symmetry was looked for, except any that an order of spins or orbitals brings, so the crystal may be unstable against one.", "The values with spin–orbit coupling rest on a further run, with no atom moved and the spins started along c. All the others leave it out.", "The hull is built from a list of measured and predicted phases of these elements, in the same method. Most of those were relaxed by a learned potential and then loosely by DFT, which in a few left the potential's cell as it was.", "The energies of the metals with a U, and of O₂, F₂ and Cl₂, each have a shift that is fitted to measured formation enthalpies.", "The states at the Fermi level are averaged over about 0.1 eV.", "The formation energy is relative to Mn's fitted energy, trigonal Te and O₂'s fitted energy.", "Our list of phases has no other structure of this formula, so none was compared.", "r²SCAN+U can choose the wrong magnetic order, or give one to a crystal that really has none."], "caution": "Some of these results are doubtful; see the notes after them.", "structure": {"cell": {"a": 3.25, "c": 19.064}, "sites": [["Mn", "3a", 0, 0, 0], ["Te", "3b", 0, 0, 0.5], ["O", "6c", 0, 0, 0.3904]], "relaxed_in": "r²SCAN+U (U = 1.7 eV on Mn)", "before_relaxation": {"source": "a calculated one from the Alexandria database", "space_group": "R-3m", "cell": {"a": 3.29, "c": 19.247}, "sites": [["Mn", "3a", 0, 0, 0], ["Te", "3b", 0, 0, 0.5], ["O", "6c", 0, 0, 0.3902]]}}, "values": {"formation_energy_eV_per_atom": -1.323, "energy_above_hull_meV_per_atom": 190, "band_gap_eV": 0.0, "states_at_fermi_level_per_eV_per_atom": 0.28, "unenhanced_sommerfeld_coefficient_mJ_per_K2_per_mol_of_atoms": 0.66, "density_g_per_cm3": 6.13, "volume_Å3_per_atom": 14.53, "magnetic_order": "antiferromagnetic", "kind_of_order_is_decided_in_this_method": false, "net_moment_μB_per_formula_unit": 0.0, "formation_energy_with_spin_orbit_eV_per_atom": -1.316, "band_gap_with_spin_orbit_eV": 0.0, "states_at_fermi_level_with_spin_orbit_per_eV_per_atom": 0.28, "dimensions_of_bonding": 3, "is_polar": false, "nearest_neighbours_Å": {"Te–O": 2.09, "Mn–O": 2.17}, "neighbours": {"Mn": "6 O at 2.17 Å [MnO₆ octahedron, angles 83 to 97°]", "Te": "2 O at 2.09 Å (180° apart)", "O": "1 Te at 2.09 Å and 3 Mn at 2.17 Å"}, "shortest_distances_of_other_pairs_Å": {"Mn–Mn": 3.25}, "lowest_mixture_of_other_formulas": [{"formula": "Mn3O4", "space_group": "I4_1/amd", "share_of_atoms": 0.438, "formation_energy_eV_per_atom": -2.061}, {"formula": "Mn2Te3O8", "space_group": "C2/c", "share_of_atoms": 0.406, "formation_energy_eV_per_atom": -1.505, "structure_is_from": "the Materials Project"}, {"formula": "Te", "share_of_atoms": 0.156}], "energy_above_that_mixture_meV_per_atom": 190}, "notes_on_the_results": {"notes": ["Through its 6 O, Mn shares edges with 6 Mn. That count leaves out Te.", "The relaxed crystal is itself among the listed phases, one from Alexandria.", "The magnetic order is undecided, since the lowest states are too close to rank with confidence.", "In its magnetic order, a distortion strains the crystal by up to 0.7%, which is averaged out in the structure that is given. Before that averaging, Mn has 6 O (2 at 2.15 and 4 at 2.18 Å).", "Occupations of the d shells' natural orbitals, out of 1 for each spin, with U = 1.7 eV on Mn: Mn, majority 1.00 × 2, 0.99, 0.95, 0.92 and minority 0.11, 0.10, 0.03 × 3.", "The electrons with a U may settle in several states, and this is the lowest that a search found in this cell.", "The crystal comes out as a metal with its U, which suits insulators: a U favours moments, and an order of charges or orbitals that would open a gap can be missed."]}, "run_times": {"relaxation_and_ground_state": ["The learned potential PET-OMat, first guess at the structure, which DFT may not use (4 atoms): 9 s on 4 vCPUs (AMD EPYC).", "r²SCAN+U single point, 11 runs (spin-polarised): from 5 s (4 atoms, 196 k-points) to 14 s (8 atoms, 256 k-points, light settings) on 4 vCPUs (AMD EPYC), summing to 94 s.", "r²SCAN+U single point, 4 runs (spin-polarised): from 9 s (16 atoms, 128 k-points, light settings) to 30 s (8 atoms, 2,000 k-points) on 16 vCPUs, summing to 65 s.", "r²SCAN+U search for the lowest filling of the orbitals, 2 runs (spin-polarised, light settings): 4 s (4 atoms, 49 k-points) and 4 s (8 atoms, 25 k-points) on 4 vCPUs (AMD EPYC).", "r²SCAN+U relaxation (4 atoms, 722 k-points, spin-polarised, 6 steps): 17 s on 4 vCPUs (AMD EPYC).", "r²SCAN+U relaxation, 3 runs (spin-polarised): from 15 s (4 atoms, 4,000 k-points, 6 steps) to 43 s (8 atoms, 2,000 k-points, 4 steps) on 16 vCPUs (AMD EPYC), summing to 74 s.", "r²SCAN+U single point with band energies (8 atoms, 2,000 k-points, bands at 514 k-points, spin-polarised): 35 s on 16 vCPUs (Intel Xeon).", "r²SCAN+U single point with density of states (8 atoms, 200 k-points, 1,600-point k-mesh for the density of states, spin-polarised): 14 s on 16 vCPUs (AMD EPYC).", "r²SCAN+U+SOC single point with density of states (8 atoms, 200 k-points, 1,600-point k-mesh for the density of states): 60 s on 16 vCPUs (Intel Xeon).", "Together these used 75 vCPU-minutes."]}}